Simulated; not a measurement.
{"formula": "LaGaAl2", "space_group": "Amm2", "property": "optical response and colour of a metal", "method": {"name": "r²SCAN", "program": "dft", "known_error": "In our tests on 21 metals, its reflectance near 633 nm missed the measured one by 4 percentage points in the median, but by 19 to 28 in copper, TiN and AuAl₂, and in an earlier test by 38 in VN."}, "notes": ["The spectrum is that of independent particles, without local fields or spin–orbit coupling. The free electrons' damping isn't calculated, but taken as 0.1 eV. The transitions between bands are smeared by 0.1 eV, and their lifetimes, which would smooth peaks and dips, are left out.", "A reflectance is a flat surface's at normal incidence, and the colour is that of its mirror reflection in daylight. They and ε are means over polarisations. The film is free-standing and has that mean ε, and the sunlight is AM1.5G. The sphere is far smaller than the wavelength, and a value for a range is a mean over photon energy.", "r²SCAN misplaces the f levels of La, so the transitions from or to them are unreliable.", "The lowest plasmon is taken as the first energy at which ε₁ rises through zero with an ε₂ under 2, or under 5 if that zero is sharp. The strongest peak of energy loss can lie far higher. Over 8 eV ε₁ often grazes zero, so the plasmon can be many eV wide, and another zero could have counted. Its energy hasn't been tested against measurement."], "structure": {"cell": {"a": 4.53, "b": 6.713, "c": 11.63}, "sites": [["La", "2a", 0, 0, 0], ["La", "2b", 0.5, 0, 0.3338], ["Ga", "4d", 0, 0.2064, 0.737], ["Al", "2a", 0, 0, 0.5353], ["Al", "2b", 0.5, 0, 0.801], ["Al", "4e", 0.5, 0.2053, 0.5981]], "relaxed_in": "r²SCAN", "starting_structure": "a calculated one from the Open Quantum Materials Database"}, "values": {"unscreened_plasma_energy_of_free_electrons_eV": 3.53, "least_unscreened_plasma_energy_over_polarisations_eV": 2.6, "polarisation_of_plasmon_and_onset": "along a", "lowest_plasmon_eV": 13.38, "interband_onset_eV": null, "reflectance_percent": {"450 nm": 60, "550 nm": 62, "633 nm": 65, "650 nm": 65}, "permittivity_at_633_nm": {"ε1": -8.2, "ε2": 31}, "interband_ε2": {"0.5 eV": 34, "0.75 eV": 36, "1 eV": 39, "1.25 eV": 37, "1.5 eV": 40, "2 eV": 29, "3 eV": 14, "5 eV": 9.9}, "plasmonic_quality_−ε1/ε2_at_633_nm": 0.27, "colour_CIELAB": {"L*": 83, "a*": 1, "b*": 3, "C*": 3}, "sunlight_absorbed_by_an_opaque_piece_percent": 38, "daylight_through_a_10_nm_film_percent": 18, "width_of_hyperbolic_range_eV": 0.0, "absorption_of_a_small_sphere_in_water_um2_per_um3": {"400 to 700 nm": 13, "700 to 1350 nm": 3.4}, "mean_interband_ε2_from_800_to_2500_nm": 37}, "ground_state": {"method": "r²SCAN", "program": "dft", "energy_above_hull_meV_per_atom": 29, "magnetic_order": "none"}, "notes_on_the_results": {"notes": ["The free electrons' plasma energy is 3.53 eV (4.8 along a, 2.6 along b and 2.7 along c). The plasmon is given for light polarised along a, where the crystal conducts best. That polarisation's ε₁ first rises through zero at 1.11 eV, but with an ε₂ of 35 that is too damped to count as a plasmon. The lowest zero that is sharp, or has little loss, is the plasmon at 13.38 eV.", "For light polarised along a, the ε₂ of the transitions between bands is already over 1 at 0.3 eV, the lowest energy that is looked at, so no onset is given. A clear window, in which it stays under 1 just above the plasmon, is looked for only where the plasmon lies under 5 eV.", "At 633 nm, by axis, ε is −19 + 34i along a, −3.1 + 29i along b and −2.1 + 29i along c. Depending on the polarisation, it reflects 73% along a, 61% along b and 61% along c, a contrast of 12 points.", "The absorption of a small sphere of it in water has no strong, clear peak between 0.5 and 5 eV, but rises to 55 μm² per μm³ by 5 eV. The sphere's plasmon needs ε₁ near −3.5 and a small ε₂.", "From 0.41 eV to 1.10 eV, ε₁ is negative for one polarisation and positive for another, and that is the widest of several such stretches. But to count as hyperbolic it has to be larger in size than ε₂ in both, and no such range is 0.05 eV wide. Within that stretch it comes nearest at 0.70 eV, where ε is −26 + 34i along a, 26 + 38i along b and 23 + 36i along c."]}, "run_times": {"this_property": ["r²SCAN single point with independent-particle optics (8 atoms, 320 k-points, 160-point k-mesh for the optics, 106 bands, k·p interpolation between the k-points): 99 s on 4 vCPUs (AMD EPYC)."]}}